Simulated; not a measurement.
{"formula": "AgGa2", "space_group": "I4/mcm", "property": "relaxed structure and formation energy", "method": {"name": "r²SCAN", "program": "dft", "known_error": "On alloys and other crystals with few anions or none in our tests, it missed measured formation enthalpies by 0.05 eV per atom and volumes by 1.5% on average. Its competing phases and elements may have used any of our builds. Put on one zero, their energies agreed within 0.13 meV per atom in nine of ten, but about one magnetic run in fifty ended in another state."}, "notes": ["A learned potential took the relaxation's first steps, and DFT finished it. No distortion of lower symmetry was looked for, except any that an order of spins or orbitals brings, so the crystal may be unstable against one.", "The hull is built from a list of measured and predicted phases of these elements, in the same method. Most of those were relaxed by a learned potential and then loosely by DFT, which in a few left the potential's cell as it was.", "In our tests the cohesive energies of 22 transition metals missed by 0.4 eV per atom on average, and a compound carries its elements' errors in proportion.", "The states at the Fermi level are averaged over about 0.1 eV.", "The formation energy is relative to fcc Ag and α-Ga."], "caution": "Some of these results are doubtful; see the notes after them.", "structure": {"cell": {"a": 6.319, "c": 5.41}, "sites": [["Ag", "4a", 0, 0, 0.25], ["Ga", "8h", 0.1441, 0.6441, 0]], "relaxed_in": "r²SCAN", "before_relaxation": {"source": "a guess, made by putting other elements into another crystal's structure, and relaxing or resizing it with learned potentials", "space_group": "I4/mcm", "cell": {"a": 6.295, "c": 5.461}, "sites": [["Ag", "4a", 0, 0, 0.25], ["Ga", "8h", 0.1464, 0.6464, 0]]}}, "values": {"formation_energy_eV_per_atom": 0.108, "energy_above_hull_meV_per_atom": 114, "cohesive_energy_eV_per_atom": 2.74, "band_gap_eV": 0.0, "states_at_fermi_level_per_eV_per_atom": 0.36, "unenhanced_sommerfeld_coefficient_mJ_per_K2_per_mol_of_atoms": 0.85, "density_g_per_cm3": 7.6, "volume_Å3_per_atom": 18.0, "magnetic_order": "none", "dimensions_of_bonding": 3, "is_polar": false, "nearest_neighbours_Å": {"Ga–Ga": 2.58, "Ag–Ag": 2.7}, "neighbours": {"Ag": "2 Ag at 2.70 Å and 8 Ga at 2.78 Å", "Ga": "7 Ga (1 at 2.58, 4 at 3.26 and 2 at 3.30 Å) and 4 Ag at 2.78 Å"}, "lowest_mixture_of_other_formulas": [{"formula": "Ga", "share_of_atoms": 0.556}, {"formula": "Ag3Ga", "space_group": "R3", "share_of_atoms": 0.444, "formation_energy_eV_per_atom": -0.014, "structure_is_by_analogy": true}], "energy_above_that_mixture_meV_per_atom": 114}, "notes_on_the_results": {"notes": ["Another structure of this formula, one built by analogy with a form of CuGa₂, in space group P4/mmm, lies 60 meV per atom below the crystal. That structure has a formation energy of 0.048 eV per atom and 18.1 Å³ per atom, and is listed with 3 atoms in its primitive cell. On its own mesh of k-points, that structure's gap is zero in r²SCAN.", "The relaxed crystal is itself among the listed phases, one built by analogy with a form of AgIn₂.", "No lower state came from starting with parallel spins."]}, "run_times": {"relaxation_and_ground_state": ["The learned potential PET-MAD, first guess at the structure, which DFT may not use (6 atoms): 9 s on 4 vCPUs (AMD EPYC).", "r²SCAN single point, 5 runs (6 atoms): from 5 s (5×5×5 k-mesh, spin-polarised) to 11 s (7×7×7 k-mesh, spin-polarised, light settings) on 4 vCPUs (Intel Xeon), summing to 40 s.", "r²SCAN relaxation (6 atoms, 7×7×7 k-mesh, 5 steps): 9 s on 4 vCPUs (Intel Xeon).", "r²SCAN relaxation (6 atoms, 768 k-points, 6 steps): 6 s on 16 vCPUs (Intel Xeon).", "r²SCAN single point with band energies (6 atoms, 8×8×8 k-mesh, bands at 197 k-points): 22 s on 4 vCPUs (Intel Xeon).", "Together these used 6.9 vCPU-minutes."]}}